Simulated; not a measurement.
{"formula": "Fe7Ir", "space_group": "P4/mmm", "property": "surface energy and work function", "of": {"face": "(1 0 1)", "terminations": ["2 Fe, with 2 Fe at 0.84 Å and FeIr at 1.68 Å beneath it as cut", "2 Fe, with FeIr at 0.84 Å beneath it as cut"]}, "method": {"name": "r²SCAN on a slab", "program": "dft", "known_error": "In our r²SCAN tests on four faces of Fe and Ni, work functions were 0.25 to 1.0 eV too low, and Fe's mean surface energy matched measurement; other magnets' are untested."}, "notes": ["The slab was started in the crystal's magnetic order, and no other was tried at the face.", "The surface stress is rough: in our test on one face of a metal, it went from 0.8 to 1.9 N/m with the mesh and the thickness.", "The moments are sizes, for each element's outermost atoms, however deep those lie. Each is within a sphere whose radius is about 0.4 of its atom's shortest bond, so a change in that bond at the face changes the value by that alone.", "The cut breaks 65.1 Fe–Fe (2.49 to 2.96 Å) and 17.1 Fe–Ir (2.53 to 2.90 Å) bonds per nm², for the two new faces together.", "The slab's two sides differ, so its energy and stress are their means, and any pair of numbers is in the order of the terminations.", "The slab is bare and stoichiometric. A learned potential (PET-OMat) chose its cut and starting positions, from which r²SCAN relaxed it, with its middle held. A reconstruction may have been missed, and no other thickness was tried.", "The values leave out spin–orbit coupling.", "The remaining notes are on the crystal's structure and ground state.", "The magnetic orders were compared without spin–orbit coupling, which is strong on Ir, and can change which is lowest.", "r²SCAN can give a metal moments that are too large, or that the real one lacks, and can choose the wrong order."], "structure": {"cell": {"a": 4.107, "c": 5.793}, "sites": [["Fe", "1a", 0, 0, 0], ["Fe", "1b", 0, 0, 0.5], ["Fe", "1c", 0.5, 0.5, 0], ["Fe", "4i", 0, 0.5, 0.2444], ["Ir", "1d", 0.5, 0.5, 0.5]], "relaxed_in": "r²SCAN", "starting_structure": "a calculated one from the Open Quantum Materials Database", "slab": {"atoms": 32, "thickness_A": 13.4, "surface_cell": {"a": 4.11, "b": 7.1, "gamma": 90.0}}}, "values": {"mean_surface_energy_J_per_m2": 2.68, "work_function_eV": [3.67, 3.94], "mean_tensile_surface_stress_averaged_over_directions_N_per_m": 0.1, "outer_atoms_move_out_from_slab_middle_A": [{"Fe": -0.21}, {"Fe": -0.14}], "moment_within_spheres_of_topmost_atoms_μB": [{"Fe": 3.02, "Ir": 0.74}, {"Fe": 3.13, "Ir": 0.71}], "their_moment_within_spheres_in_the_crystal_μB": [{"Fe": 2.8, "Ir": 0.73}, {"Fe": 2.92, "Ir": 0.73}]}, "ground_state": {"method": "r²SCAN", "program": "dft", "energy_above_hull_meV_per_atom": 0, "magnetic_order": "ferromagnetic"}, "notes_on_the_results": {"notes": ["Another cut of this face gives 2.67 J/m², as the mean of its two sides.", "Another cut of this face gives 2.63 J/m²."]}, "run_times": {"this_property": ["The learned potential PET-OMat, first guess at the structure, which DFT may not use (8 atoms): 8 s on 4 vCPUs (AMD EPYC).", "The learned potential PET-OMat, screening and relaxations of candidate slabs, 3 runs (at most 96 atoms): from 38 s (1 face) to 2.7 min (13 faces) on 16 vCPUs (AMD EPYC), summing to 4.1 min.", "r²SCAN relaxation in a fixed cell, 5 runs (spin-polarised, cell with vacuum): from 39 s (16 atoms, 81 k-points, 4 steps) to 8.5 min (64 atoms, 30 k-points, 5 steps) on 16 vCPUs (Intel Xeon), summing to 19 min.", "r²SCAN single point, 10 runs (spin-polarised): from 22 s (8 atoms, 2,352 k-points) to 13 min (64 atoms, 56 k-points, cell with vacuum) on 16 vCPUs (Intel Xeon), summing to 32 min.", "Together these used 15 vCPU-hours.", "These runs were for 5 cuts of its faces together."]}}